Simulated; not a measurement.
{"formula": "Sr3ScAl2O8", "space_group": "C2/c", "property": "Bader charges", "method": {"name": "r²SCAN, with Bader's analysis of the density", "program": "our DFT code", "known_error": "In our tests on over 100 crystals, our DFT code's and VASP's mean charges of an element differed by 0.01 e in the median, and by about 0.3 e at most, in perchlorates, where our DFT code's match a calculation with all the electrons."}, "notes": ["Sites are numbered by element in the order of the structure's list, and are given only where an element's atoms differ by 0.05 e or more.", "A Bader charge is not an oxidation state: in a salt it's usually smaller, and in an alloy it also counts how the atoms share the space.", "Our own script averages the atoms' charges, and gives any maximum of the density on a bond between two like atoms of a non-metal or metalloid to those atoms.", "The remaining notes are on the crystal's structure and ground state.", "Where the moments lie on non-metals, the gap in r²SCAN can be far narrower than a hybrid functional's.", "r²SCAN can choose the wrong magnetic order, or give one to a crystal that really has none."], "caution": "The crystal's structure or ground state is in some doubt; see the notes after the results.", "structure": {"cell": {"a": 17.096, "b": 5.617, "c": 9.734, "beta": 124.39}, "sites": [["Sr", "4e", 0, 0.6862, 0.25], ["Sr", "8f", 0.1697, 0.2292, 0.2505], ["Sc", "4c", 0.25, 0.25, 0], ["Al", "8f", 0.1139, 0.2457, 0.524], ["O", "8f", 0.0054, 0.3314, 0.0748], ["O", "8f", 0.134, 0.0311, 0.9648], ["O", "8f", 0.1702, 0.4588, 0.4773], ["O", "8f", 0.176, 0.2423, 0.7414]], "relaxed_in": "r²SCAN", "starting_structure": "a calculated one from the Alexandria database"}, "values": {"mean_charges_e": {"Sr": 1.62, "Sc": 2.11, "Al": 2.54, "O": -1.51}, "charges_of_unlike_sites_e": {"O1": -1.27, "O2": -1.59, "O3": -1.58, "O4": -1.59}, "mean_basin_volumes_Å3": {"Sr": 16.8, "Sc": 8.2, "Al": 3.5, "O": 15.9}}, "ground_state": {"method": "r²SCAN", "program": "our DFT code", "energy_above_hull_meV_per_atom": 60, "magnetic_order": "ferromagnetic", "kind_of_order_is_decided_in_this_method": false}, "notes_on_the_results": {"notes": ["The remaining notes are on the crystal's structure and ground state.", "The crystal's relaxation began in space group P-3m1 with 14 atoms in the primitive cell, and didn't keep that symmetry.", "The magnetic order is undecided, since the lowest states are too close to rank with confidence.", "The gap depends on the order: in r²SCAN and on the same k-points, another state, with opposed spins and no net moment, has a gap that is 0.05 eV wider."]}, "run_times": {"this_property": ["Our DFT code, r²SCAN single point with Bader charges (56 atoms, 144 k-points, spin-polarised): 4.7 min on 16 vCPUs (AMD EPYC)."]}}